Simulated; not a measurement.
{"formula": "Rb3Se2S", "space_group": "P-62m", "property": "relaxed structure and formation energy", "method": {"name": "r²SCAN+rVV10", "program": "dft", "known_error": "On compounds with a large volume per atom in our tests, it missed measured formation enthalpies by 0.06 eV per atom and volumes by 1.7% on average. Its competing phases and elements may have used any of our builds. Put on one zero, their energies agreed within 0.13 meV per atom in nine of ten, but about one magnetic run in fifty ended in another state."}, "notes": ["A learned potential took the relaxation's first steps, and DFT finished it. No distortion of lower symmetry was looked for, except any that an order of spins or orbitals brings, so the crystal may be unstable against one.", "The hull is built from a list of measured and predicted phases of these elements, in the same method. Most of those were relaxed by a learned potential and then loosely by DFT, which in a few left the potential's cell as it was.", "A label such as Rb1 counts that element's sites, in the structure's order.", "The formation energy is relative to bcc Rb, trigonal Se and orthorhombic S₈.", "Our list of phases has no other structure of this formula, so none was compared.", "The gap in r²SCAN+rVV10 is typically 20 to 30% too narrow, by our tests."], "structure": {"cell": {"a": 9.096, "c": 6.134}, "sites": [["Rb", "3f", 0.2992, 0, 0], ["Rb", "3g", 0.6527, 0, 0.5], ["Se", "4h", "1/3", "2/3", 0.1968], ["S", "2e", 0, 0, 0.3267]], "relaxed_in": "r²SCAN+rVV10", "before_relaxation": {"source": "a calculated one from the Open Quantum Materials Database", "space_group": "P-62m", "cell": {"a": 9.22, "c": 6.282}, "sites": [["Rb", "3f", 0.2972, 0, 0], ["Rb", "3g", 0.6513, 0, 0.5], ["Se", "4h", "1/3", "2/3", 0.194], ["S", "2e", 0, 0, 0.3303]]}}, "values": {"formation_energy_eV_per_atom": -1.105, "energy_above_hull_meV_per_atom": 8, "cohesive_energy_eV_per_atom": 2.93, "band_gap_eV": 1.19, "gap_is_direct": false, "least_direct_gap_eV": 1.49, "density_g_per_cm3": 3.37, "volume_Å3_per_atom": 36.62, "magnetic_order": "none", "dimensions_of_bonding": 3, "is_polar": false, "nearest_neighbours_Å": {"S–S": 2.13, "Se–Se": 2.41, "Rb–S": 3.33}, "neighbours": {"Rb1": "2 S at 3.38 Å and 4 Se at 3.42 Å", "Rb2": "2 S at 3.33 Å and 4 Se at 3.50 Å", "Se": "1 Se at 2.41 Å and 6 Rb (3 at 3.42 and 3 at 3.50 Å)", "S": "1 S at 2.13 Å and 6 Rb (3 at 3.33 and 3 at 3.38 Å)"}, "lowest_mixture_of_other_formulas": [{"formula": "Rb2Se2", "space_group": "Pbam", "share_of_atoms": 0.667, "formation_energy_eV_per_atom": -1.117, "structure_is_by_analogy": true}, {"formula": "Rb2S2", "space_group": "P-62m", "share_of_atoms": 0.333, "formation_energy_eV_per_atom": -1.103, "structure_is_from": "the Materials Project"}], "energy_above_that_mixture_meV_per_atom": 8}, "notes_on_the_results": {"notes": ["The relaxed crystal is itself among the listed phases, one from OQMD.", "No moments survive from a start with parallel spins.", "The band gap is indirect, from Γ to A. The least direct gap lies at A."]}, "run_times": {"relaxation_and_ground_state": ["The learned potential PET-MAD, first guess at the structure, which DFT may not use (12 atoms): 11 s on 4 vCPUs (Intel Xeon).", "r²SCAN+rVV10 single point (12 atoms, 36 k-points, spin-polarised): 39 s on 4 vCPUs (Intel Xeon Platinum 8488C).", "r²SCAN+rVV10 relaxation, 2 runs (12 atoms): 33 s (36 k-points, 7 steps) and 43 s (96 k-points, 2 steps) on 4 vCPUs.", "r²SCAN+rVV10 single point with band energies, 3 runs (12 atoms, 36 k-points): from 16 s (bands at 12 k-points) to 43 s (bands at 44 k-points) on 4 vCPUs (Intel Xeon), summing to 75 s.", "Together these used 13 vCPU-minutes."]}}